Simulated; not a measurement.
{"formula": "AgMg2GeTe4", "space_group": "I-42m", "property": "relaxed structure and formation energy", "method": {"name": "r²SCAN+rVV10", "program": "dft"}, "notes": ["A learned potential took the relaxation's first steps, and DFT finished it. No distortion of lower symmetry was looked for, except any that an order of spins or orbitals brings, so the crystal may be unstable against one.", "The values with spin–orbit coupling rest on a further run, with no atom moved. All the others leave it out.", "The hull is built from a list of measured and predicted phases of these elements, in the same method. Most of those were relaxed by a learned potential and then loosely by DFT, which in a few left the potential's cell as it was.", "In our tests the cohesive energies of 22 transition metals missed by 0.4 eV per atom on average, and a compound carries its elements' errors in proportion.", "The states at the Fermi level are averaged over about 0.1 eV.", "The formation energy is relative to fcc Ag, hcp Mg, diamond Ge and trigonal Te.", "Our list of phases has no other structure of this formula, so none was compared."], "structure": {"cell": {"a": 6.487, "c": 12.469}, "sites": [["Ag", "2a", 0, 0, 0], ["Mg", "4d", 0, 0.5, 0.25], ["Ge", "2b", 0, 0, 0.5], ["Te", "8i", 0.2482, 0.2482, 0.3765]], "relaxed_in": "r²SCAN+rVV10", "before_relaxation": {"source": "a calculated one from the Alexandria database", "space_group": "I-42m", "cell": {"a": 6.548, "c": 12.733}, "sites": [["Ag", "2a", 0, 0, 0], ["Mg", "4d", 0, 0.5, 0.25], ["Ge", "2b", 0, 0, 0.5], ["Te", "8i", 0.2488, 0.2488, 0.3762]]}}, "values": {"formation_energy_eV_per_atom": -0.457, "energy_above_hull_meV_per_atom": 96, "cohesive_energy_eV_per_atom": 3.07, "band_gap_eV": 0.0, "states_at_fermi_level_per_eV_per_atom": 0.5, "unenhanced_sommerfeld_coefficient_mJ_per_K2_per_mol_of_atoms": 1.19, "density_g_per_cm3": 4.68, "volume_Å3_per_atom": 32.79, "magnetic_order": "none", "formation_energy_with_spin_orbit_eV_per_atom": -0.45, "band_gap_with_spin_orbit_eV": 0.0, "states_at_fermi_level_with_spin_orbit_per_eV_per_atom": 0.49, "dimensions_of_bonding": 3, "is_polar": false, "nearest_neighbours_Å": {"Ge–Te": 2.75, "Ag–Te": 2.78, "Mg–Te": 2.78}, "neighbours": {"Ag": "4 Te at 2.78 Å [AgTe₄ tetrahedron]", "Mg": "4 Te at 2.78 Å [MgTe₄ tetrahedron]", "Ge": "4 Te at 2.75 Å [GeTe₄ tetrahedron]", "Te": "1 Ge at 2.75 Å, 1 Ag at 2.78 Å and 2 Mg at 2.78 Å"}, "lowest_mixture_of_other_formulas": [{"formula": "MgTe", "space_group": "P6_3mc", "share_of_atoms": 0.375, "formation_energy_eV_per_atom": -1.029, "structure_is_from": "the Materials Project"}, {"formula": "GeTe", "space_group": "R-3m", "share_of_atoms": 0.25, "formation_energy_eV_per_atom": -0.069, "structure_is_from": "Alexandria"}, {"formula": "Ag2Te", "space_group": "P2_1/c", "share_of_atoms": 0.188, "formation_energy_eV_per_atom": -0.081, "structure_is_from": "the Materials Project"}, {"formula": "MgTe2", "space_group": "Pa-3", "share_of_atoms": 0.188, "formation_energy_eV_per_atom": -0.716, "structure_is_from": "the Materials Project"}], "energy_above_that_mixture_meV_per_atom": 96}, "notes_on_the_results": {"notes": ["Through its 4 Te, Ag shares corners with 8 Mg and 4 Ge. Through its 4 Te, Mg shares corners with 4 Ag, 4 Mg (Mg–Te–Mg 111°) and 4 Ge. Through its 4 Te, Ge shares corners with 4 Ag and 8 Mg.", "No lower state came from starting with parallel spins. The relaxation ended with a net 0.10 μB in its cell of 8 atoms, which counts as only a trace, so the final run had no spin."], "on_the_method": {"known_error": "On compounds with a large volume per atom in our tests, it missed measured formation enthalpies by 0.06 eV per atom and volumes by 1.7% on average. Its competing phases and elements may have used any of our builds. Put on one zero, their energies agreed within 0.13 meV per atom in nine of ten, but about one magnetic run in fifty ended in another state."}}, "run_times": {"relaxation_and_ground_state": ["The learned potential PET-MAD, first guess at the structure, which DFT may not use (8 atoms): 12 s on 4 vCPUs (Intel Xeon).", "r²SCAN+rVV10 single point, 5 runs (8 atoms): from 12 s (147 k-points, light settings) to 26 s (147 k-points, spin-polarised, light settings) on 4 vCPUs (AMD EPYC), summing to 1.7 min.", "r²SCAN+rVV10 relaxation, 2 runs (8 atoms, 147 k-points, spin-polarised, 4 steps): 18 to 24 s each on 16 vCPUs (AMD EPYC).", "r²SCAN+rVV10 single point with band energies (8 atoms, 200 k-points, bands at 90 k-points): 13 s on 16 vCPUs (AMD EPYC).", "r²SCAN+rVV10 single point with density of states (8 atoms, 75 k-points, 600-point k-mesh for the density of states): 27 s on 4 vCPUs (AMD EPYC).", "r²SCAN+rVV10+SOC single point with density of states (8 atoms, 75 k-points, 600-point k-mesh for the density of states): 21 s on 16 vCPUs (AMD EPYC).", "Together these used 30 vCPU-minutes."]}}